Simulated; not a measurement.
{"series": "Core levels after a step on β-Si₃N₄(0001) with 6.0 NH₂ and 6.0 NH per nm²: first SiHL₃ binds at N–H and loses L as HL; and in this step the grafted group loses L as HL to another N–H", "what_changes": "the ligand L", "about": "These values are gathered from the members' own records, and the series may have further members that aren't given here. A pair of members is compared in the methods that have both. The methods disagree on it if two put it in opposite orders, each by more than any stated margin, and it's otherwise too close to tell if one is within that margin. Signs are counted likewise. A percentage is null where the mean size is within the margin. Agreement between methods doesn't show that they're right.", "quantities": [{"quantity": "Si 2p3/2 binding energy from the clean face's vacuum level, in eV", "methods_and_checks": ["Plane-wave PAW DFT in VASP 6.6.1, as the difference of total energies with and without a core hole, corrected on a surface for the hole's periodic images. Each functional takes the same structure, which r²SCAN+rVV10 in our DFT code relaxed, mostly from a learned potential's proposal. Each element's binding energies are tied to one measured line, so the functionals' agreement on their size shows little, and it's their changes between members that test them. The runs have a frozen core, and on our test molecules r²SCAN's 2p shifts of Al, Si, P and S were on average 6 to 7% larger than all-electron PySCF's, by up to 0.6 eV, and some metals' were off by as large a share or more. A small shift whose initial- and final-state parts nearly cancel can be off by a larger one. A member with unlike atoms of an element gives the sort that its note names. Unless the quantity names an element, that atom can be of another element from one member to the next, as the one that binds comes first. Outside metals each face has its own zero, its vacuum level, so a change of binding energy between faces includes that of their potentials, and spectra wouldn't show it as it stands. Members can differ in their site and coverage, and their own records have the known errors."], "members": [{"member": "Cl", "note": "2p3/2 of Si in ClHSi, bonded to H and Cl, and to 2 N of the surface; its sort is unchecked against measurements", "r²SCAN": 105.46, "HSE06": 105.51, "PBEsol": 105.32}, {"member": "NMe₂", "note": "2p3/2 of Si in C2H7NSi, bonded to H and N, and to 2 N of the surface; its sort is unchecked against measurements", "r²SCAN": 104.83, "HSE06": 104.86, "PBEsol": 104.73}], "agreement": {"margin": 0.1, "all methods": {"on_each_member's_sign": {"agree": 2, "disagree": 0}, "on_each_pair's_order": {"agree": 1, "disagree": 0}}, "HSE06 against r²SCAN": {"on_each_member's_sign": {"agree": 2, "disagree": 0}, "on_each_pair's_order": {"agree": 1, "disagree": 0}, "mean_difference": 0.04, "mean_absolute_difference_as_percent_of_the_mean_size": 0.0, "mean_absolute_difference_in_changes_between_members_as_percent_of_their_mean_size": 3.2}, "PBEsol against r²SCAN": {"on_each_member's_sign": {"agree": 2, "disagree": 0}, "on_each_pair's_order": {"agree": 1, "disagree": 0}, "mean_difference": -0.12, "mean_absolute_difference_as_percent_of_the_mean_size": 0.1, "mean_absolute_difference_in_changes_between_members_as_percent_of_their_mean_size": 6.3}}}, {"quantity": "shift from the substrate's own line, of a surface atom that the species has changed, in eV", "methods_and_checks": ["Plane-wave PAW DFT in VASP 6.6.1, as the difference of total energies with and without a core hole, corrected on a surface for the hole's periodic images. Each functional takes the same structure, which r²SCAN+rVV10 in our DFT code relaxed, mostly from a learned potential's proposal. Each element's binding energies are tied to one measured line, so the functionals' agreement on their size shows little, and it's their changes between members that test them. The runs have a frozen core, and on our test molecules r²SCAN's 2p shifts of Al, Si, P and S were on average 6 to 7% larger than all-electron PySCF's, by up to 0.6 eV, and some metals' were off by as large a share or more. A small shift whose initial- and final-state parts nearly cancel can be off by a larger one. A member with unlike atoms of an element gives the sort that its note names. Unless the quantity names an element, that atom can be of another element from one member to the next, as the one that binds comes first. Outside metals each face has its own zero, its vacuum level, so a change of binding energy between faces includes that of their potentials, and spectra wouldn't show it as it stands. Members can differ in their site and coverage, and their own records have the known errors."], "members": [{"member": "Cl", "note": "1s of surface N bonded to H and Si, and to Si of the species; its sort is unchecked against measurements", "r²SCAN": 0.88, "HSE06": 0.86, "PBEsol": 0.8}, {"member": "NMe₂", "note": "1s of surface N bonded to H and Si, and to Si of the species; its sort is unchecked against measurements", "r²SCAN": 0.71, "HSE06": 0.69, "PBEsol": 0.65}], "agreement": {"margin": 0.1, "all methods": {"on_each_member's_sign": {"agree": 2, "disagree": 0}, "on_each_pair's_order": {"agree": 1, "disagree": 0}}, "HSE06 against r²SCAN": {"on_each_member's_sign": {"agree": 2, "disagree": 0}, "on_each_pair's_order": {"agree": 1, "disagree": 0}, "mean_difference": -0.02, "mean_absolute_difference_as_percent_of_the_mean_size": 2.5, "mean_absolute_difference_in_changes_between_members_as_percent_of_their_mean_size": 0.0}, "PBEsol against r²SCAN": {"on_each_member's_sign": {"agree": 2, "disagree": 0}, "on_each_pair's_order": {"agree": 1, "disagree": 0}, "mean_difference": -0.07, "mean_absolute_difference_as_percent_of_the_mean_size": 8.8, "mean_absolute_difference_in_changes_between_members_as_percent_of_their_mean_size": 11.8}}}]}